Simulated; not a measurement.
{"property": "energy of a planar fault", "host": "BN", "host_structure": "wurtzite", "fault": "I2 stacking fault on (0 0 0 1)", "series": ["The I2 stacking fault on (0 0 0 1) in wurtzite crystals", "Planar faults in wurtzite BN"], "definition": "The energy is the excess over the perfect crystal, for each unit of the fault's area. A negative energy means that the faulted crystal lies below the perfect one.", "method": "r²SCAN, with plane waves and PAW, in a periodic cell of 48 atoms with no vacuum, and one fault in its 50 Å. The stacking defines the structure, so none was searched for. The atoms and the cell relaxed along the normal, keeping the threefold symmetry. The plane waves faded out smoothly about a cutoff of 510 eV, with Gaussian smearing of 0.01 eV, and energies are taken to zero width. It was relaxed on 11×11×1 (generalised) k-points, and its energy is on 18×18×1. The DFT code's search for lower electronic states ran on each final structure, and included magnetic ones. HSE06, PBEsol and LDA repeated it as single points on r²SCAN's structures, at 480, 480 and 480 eV. The structures were scaled by 0.999 for PBEsol and 0.992 for LDA, which brings the pure host to that functional's own volume. HSE06 took the coarser mesh, and its energies add r²SCAN's change from that to the finer one. TASK gave band edges alone. There is no spin–orbit coupling, and no vibration or temperature. Neighbours are listed out to 1.90 Å, or to 1.22 times the nearest one's distance if that is more.", "known_errors": "Against measured intrinsic, I2 and single Shockley faults in 20 semiconductors, the median error was 10% (6 mJ/m²) in r²SCAN, 11% in HSE06, 18% in PBEsol and 29% in LDA. r²SCAN missed by a factor of 1.7 to 4.6 in ZnO, where it was low, and in GaN, InN, BeO, ZnS and ZnSe, where it was high. Other stackings' energies weren't checked. Cells half as long again moved 14 faults' energies by 1.2 mJ/m² (0.5%) on average, and at most by 9 (2.5%).", "fault_energy_mJ_per_m2": {"r2SCAN": -236, "HSE06": -237, "PBEsol": -212, "LDA": -227}, "agreement": "The methods agree on the sign. They span 25, or 11% of their mean size.", "beyond_DFT": {"about": "The random-phase approximation on r²SCAN's orbitals, in the DFT code, for unrelaxed and evenly spaced layers in a cell of 16 atoms, on 13×13×2 k-points, at 570 eV with screening to 300. The estimate adds its difference from r²SCAN there to r²SCAN's relaxed energy. On 19 measured faults such estimates had a median error of 16% (4 mJ/m²), against about 10% for r²SCAN.", "in_that_cell_mJ_per_m2": {"r2SCAN": -220, "RPA": -221}, "RPA_estimate_mJ_per_m2": -237}, "band_edges": {"about": "These are one-electron levels of the repeated cell, with no exciton. Each shift is from the perfect crystal's edge, aligned by the atoms' potentials midway between faults, and a narrowing over the gap means that the bands overlap. r²SCAN looked for the edges at the crystal's valleys and along lines of the plane's zone, and the other functionals took its best k-points, which are in the cell's first two reciprocal vectors. A share is a level's within 6 Å of a fault's middle, where 21% of the atoms lie. A level that the fault binds weakly or repels depends on the faults' spacing, and on the field that their steps of potential leave between them. A shift away from the gap comes from the repetition, and a lone fault has none. Against 12 measured falls of an exciton's energy at stacking faults, HSE06's narrowing had a median error of 23% (0.03 eV). It was within 15% for six of seven faults in 4H-SiC and 78% too large for the (4,1) fault, and 31 to 52% too small in GaN, ZnO and GaAs. Other boundaries' levels weren't checked. Cells half as long again moved five narrowings by 0.02 eV (14%) on average, and more than doubled 3C-SiC's, which is polar.", "HSE06": {"perfect_gap_eV": 6.521, "narrowing_eV": -0.047, "last_filled_level": {"shift_eV": -0.001, "share_near_a_fault": 0.09, "k_in_the_plane": [0.0, 0.0]}, "first_empty_level": {"shift_eV": 0.046, "share_near_a_fault": 0.02, "k_in_the_plane": [0.333, -0.333]}}, "r2SCAN": {"perfect_gap_eV": 5.735, "narrowing_eV": -0.043, "last_filled_level": {"shift_eV": -0.001, "share_near_a_fault": 0.09, "k_in_the_plane": [0.0, 0.0]}, "first_empty_level": {"shift_eV": 0.043, "share_near_a_fault": 0.97, "k_in_the_plane": [0.5, 0.0]}}, "TASK": {"perfect_gap_eV": 6.301, "narrowing_eV": 0.029, "last_filled_level": {"shift_eV": 0.003, "share_near_a_fault": 0.1, "k_in_the_plane": [0.0, 0.0]}, "first_empty_level": {"shift_eV": -0.026, "share_near_a_fault": 0.97, "k_in_the_plane": [0.5, 0.0]}}, "agreement_on_the_narrowing": "The methods disagree on the sign. They span 0.076, or 192% of their mean size."}, "rise_in_an_electron's_potential_energy_across_the_fault_towards_the_cation_face_eV": {"r2SCAN": -0.08, "HSE06": -0.082, "PBEsol": -0.083, "LDA": -0.076}, "at_the_fault_r2SCAN": {"energy_for_each_cell_of_the_plane_meV": -82.6, "area_of_that_cell_ang2": 5.6, "on_the_coarser_mesh_mJ_per_m2": -236, "expansion_along_the_normal_ang": -0.038, "before_relaxing_mJ_per_m2": -220, "layers_by_cubic_or_hexagonal_stacking": "hhhhhhhhhhhcchhhhhhhhhhh", "nearest_inequivalent_atoms": [{"element": "N", "height_ang": -4.45, "stacking": "hexagonal", "neighbours_ang": "3 B at 1.561, 1 B at 1.576", "bader_charge_e": -2.26}, {"element": "B", "height_ang": -3.93, "stacking": "hexagonal", "neighbours_ang": "3 N at 1.561, 1 N at 1.576", "bader_charge_e": 2.26}, {"element": "N", "height_ang": -2.35, "stacking": "hexagonal", "neighbours_ang": "3 B at 1.559, 1 B at 1.576", "bader_charge_e": -2.26}, {"element": "B", "height_ang": -1.83, "stacking": "cubic", "neighbours_ang": "3 N at 1.559, 1 N at 1.565", "bader_charge_e": 2.27}, {"element": "N", "height_ang": -0.26, "stacking": "cubic", "neighbours_ang": "3 B at 1.558, 1 B at 1.565", "bader_charge_e": -2.27}, {"element": "B", "height_ang": 0.26, "stacking": "cubic", "neighbours_ang": "3 N at 1.558, 1 N at 1.565", "bader_charge_e": 2.27}, {"element": "N", "height_ang": 1.82, "stacking": "cubic", "neighbours_ang": "3 B at 1.560, 1 B at 1.565", "bader_charge_e": -2.27}, {"element": "B", "height_ang": 2.35, "stacking": "hexagonal", "neighbours_ang": "3 N at 1.560, 1 N at 1.577", "bader_charge_e": 2.26}, {"element": "N", "height_ang": 3.93, "stacking": "hexagonal", "neighbours_ang": "3 B at 1.561, 1 B at 1.577", "bader_charge_e": -2.26}, {"element": "B", "height_ang": 4.45, "stacking": "hexagonal", "neighbours_ang": "3 N at 1.561, 1 N at 1.576", "bader_charge_e": 2.26}]}, "perfect_crystal_r2SCAN": {"space_group": "P6_3mc (186)", "unstrained_cell_to_which_the_indices_refer": {"a_ang": 2.544, "b_ang": 2.544, "c_ang": 4.208, "alpha": 90.0, "beta": 90.0, "gamma": 120.0}, "bulk_modulus_at_fixed_shape_and_sites_GPa": 391, "unstrained_gap_eV": 5.74, "atoms": [{"element": "N", "neighbours_ang": "3 B at 1.561, 1 B at 1.576", "bader_charge_e": -2.26}, {"element": "B", "neighbours_ang": "3 N at 1.561, 1 N at 1.576", "bader_charge_e": 2.26}]}, "structure_r2SCAN": {"space_group": "R3m (160)", "cell_ang": [[2.544, 0.0, 0.0], [1.272, 2.203, 0.0], [-1.272, -0.734, 50.456]], "atoms_ang": ["B 0.000 0.000 0.019", "N 0.000 0.000 1.595", "B 1.272 0.734 2.123", "N 1.272 0.734 3.699", "B 0.000 0.000 4.227", "N 0.000 0.000 5.803", "B 1.272 0.734 6.331", "N 1.272 0.734 7.907", "B 0.000 0.000 8.435", "N 0.000 0.000 10.011", "B 1.272 0.734 10.539", "N 1.272 0.734 12.115", "B 0.000 0.000 12.643", "N 0.000 0.000 14.219", "B 1.272 0.734 14.746", "N 1.272 0.734 16.323", "B 0.000 0.000 16.850", "N 0.000 0.000 18.426", "B 1.272 0.734 18.954", "N 1.272 0.734 20.530", "B 0.000 0.000 21.058", "N 0.000 0.000 22.634", "B 1.272 0.734 23.157", "N 1.272 0.734 24.722", "B 2.544 1.469 25.242", "N 2.544 1.469 26.807", "B 0.000 0.000 27.331", "N 0.000 0.000 28.909", "B 2.544 1.469 29.436", "N 2.544 1.469 31.013", "B 0.000 0.000 31.540", "N 0.000 0.000 33.116", "B 2.544 1.469 33.644", "N 2.544 1.469 35.220", "B 0.000 0.000 35.748", "N 0.000 0.000 37.324", "B 2.544 1.469 37.852", "N 2.544 1.469 39.428", "B 0.000 0.000 39.956", "N 0.000 0.000 41.532", "B 2.544 1.469 42.060", "N 2.544 1.469 43.636", "B 0.000 0.000 44.163", "N 0.000 0.000 45.740", "B 2.544 1.469 46.267", "N 2.544 1.469 47.843", "B 0.000 0.000 48.371", "N 0.000 0.000 49.947"]}, "run_times": ["r²SCAN relaxation of the perfect crystal, in the DFT code (4 atoms): 9 s on 8 vCPUs (AMD EPYC).", "r²SCAN relaxation of a fault, with single points of it and of the perfect crystal, in the DFT code (48 atoms): 230 s on 16 vCPUs (Intel Xeon).", "HSE06 single points on r²SCAN's structures, in the DFT code (48 atoms): 1,033 s on 16 vCPUs (AMD EPYC 9755).", "PBEsol search for the perfect crystal's volume, in the DFT code (4 atoms): 8 s on 8 vCPUs (Intel Xeon).", "PBEsol single points on r²SCAN's structures, in the DFT code (48 atoms): 151 s on 16 vCPUs (AMD EPYC 9755).", "LDA search for the perfect crystal's volume, in the DFT code (4 atoms): 10 s on 8 vCPUs (Intel Xeon).", "LDA single points on r²SCAN's structures, in the DFT code (48 atoms): 117 s on 16 vCPUs (Intel Xeon).", "TASK single points on r²SCAN's structures, in the DFT code (48 atoms): 286 s on 16 vCPUs (AMD EPYC 9755).", "r²SCAN single points with the RPA's energy, on short unrelaxed cells, in the DFT code (16 atoms): 621 s on 32 vCPUs (Intel Xeon)."]}